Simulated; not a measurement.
{"formula": "BaU2Te5", "space_group": "I4/mcm", "property": "band gap", "method": {"name": "HSE06, without phonons or spin–orbit coupling", "program": "dft", "known_error": "We have no test on such magnets, and in our tests on four magnetic dioxides of actinides HSE06 missed the measured gap by 0.3 eV on average."}, "notes": ["Spin–orbit coupling, which is left out, splits the 5f bands of uranium, and may change this gap markedly.", "HSE06 with spin–orbit coupling isn't set up here for magnets.", "Coordinates of k are in the reciprocal axes of the conventional cell.", "The remaining notes are on the crystal's structure and ground state.", "A partly filled 5f shell has several states in r²SCAN, and a calculation can end in one that is up to 0.1 eV per atom above the lowest, with another gap and another ranking of the magnetic orders.", "The ground state's moments on uranium are the spins alone, without the orbital moments that spin–orbit coupling brings. The real moments on uranium, and their order, may be quite different, or they may vanish.", "The ground state's two gaps alone don't show whether spin–orbit coupling has inverted the bands.", "r²SCAN+rVV10 can choose the wrong magnetic order, or give one to a crystal that really has none."], "caution": "Some of these results are doubtful; see the notes after them.", "structure": {"cell": {"a": 8.405, "c": 14.757}, "sites": [["Ba", "4a", 0, 0, 0.25], ["U", "8h", 0.1547, 0.6547, 0], ["Te", "4c", 0, 0, 0], ["Te", "16l", 0.1482, 0.6482, 0.3641]], "relaxed_in": "r²SCAN+rVV10", "starting_structure": "a calculated one from the Materials Project"}, "values": {"band_gap_eV": 0.55, "gap_type": "indirect", "valence_top_at": "Γ", "conduction_bottom_at": "zone-boundary point k = (0, 0, 1)", "least_direct_gap_eV": 0.71, "least_direct_gap_at": "Γ", "band_gap_with_spin_orbit_eV": null}, "ground_state": {"method": "r²SCAN+rVV10", "program": "dft", "energy_above_hull_meV_per_atom": 19, "band_gap_eV": 0.19, "band_gap_with_spin_orbit_eV": 0.09, "magnetic_order": "antiferromagnetic", "kind_of_order_is_decided_in_this_method": false}, "notes_on_the_results": {"notes": ["HSE06's state is the lower of two that were found with the d or f orbitals filled differently, by 15 meV per atom."]}, "run_times": {"this_property": ["HSE06 single point with band energies (16 atoms, 16 k-points, bands at 3 k-points, spin-polarised): 22 min on 16 vCPUs (AMD EPYC).", "HSE06 single point with band energies, 2 runs (16 atoms, 16 k-points, spin-polarised): 6.1 min (bands at 3 k-points) and 8.2 min (bands at 7 k-points) on 32 vCPUs (AMD EPYC).", "PBEsol+U single point, 2 runs (16 atoms, 9 k-points, spin-polarised): 44 to 57 s each on 4 vCPUs (AMD EPYC).", "PBEsol+U search for the lowest filling of the orbitals (16 atoms, 9 k-points, spin-polarised, light settings): 17 min on 4 vCPUs (AMD EPYC).", "Together these used 15 vCPU-hours."]}}